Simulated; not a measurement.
{"formula": "SrRu3O12", "space_group": "R3c", "property": "orbital make-up of the electronic states", "method": {"name": "r²SCAN, with Löwdin's projections of the states", "program": "our DFT code", "known_error": "In our tests on 61 crystals, our DFT code and VASP agreed within 0.05 eV on a centre and 1 point on a share nine times in ten, but another choice of orbitals often changes a share by 10 to 60% of itself, and typically moves a centre by 0.1 eV, or by 0.3 for an early metal's d and 0.7 for a metal's p."}, "notes": ["Our DFT code projects the states on free atoms' orbitals, made orthogonal by Löwdin's method, and our own script averages over energy, so counts and shares are approximate.", "A shell's centre is the mean energy of the middle 80% of its filled states, over all its element's atoms, and its marks are the means around their 10% and 90% points. Its count includes its share of the bonds, so a formally empty shell has one too.", "What a shell has below the lowest energy that is counted, as in the 2s bands of N, O and F, is left out, so its count can be short.", "Energies are from the Fermi level, and states are counted down to −12 eV. A shell may have gaps between its marks, so its centre is a mean and needn't be a level. Weight in a distant band can pull a mark far out, and the centre too.", "Densities of states are of both spins, and are converged to about 5%, except beside narrow peaks and in dips. Those at the Fermi level are averaged over about 0.1 eV, so beside a steep edge they take in its tail.", "The rest of the states lies in shells that aren't named, such as most elements' outer s, or in no orbital, as between the atoms. Most metals' empty p shells aren't projected on, so their neighbours' counts and shares take in part of that weight.", "The empty d shell of Sr is projected on for the shares, and not for the counts.", "The d shell of Sr is wide enough to take in part of the neighbours' states, so its weight at the Fermi level can be too high.", "The remaining notes are on the crystal's structure and ground state.", "Without a U, r²SCAN can turn an insulating oxide or halide with moments into a metal.", "r²SCAN can give a metal moments that are too large, or that the real one lacks, and can choose the wrong order."], "caution": "The crystal's structure or ground state is in some doubt; see the notes after the results.", "structure": {"cell": {"a": 8.785, "c": 28.5}, "sites": [["Sr", "6a", 0, 0, 0], ["Ru", "18b", 0.0139, 0.3632, 0.2738], ["O", "18b", 0.0176, 0.4733, 0.3241], ["O", "18b", 0.0773, 0.2325, 0.5619], ["O", "18b", 0.0867, 0.5354, 0.9501], ["O", "18b", 0.0962, 0.5402, 0.5977]], "relaxed_in": "r²SCAN", "starting_structure": "a calculated one from the Alexandria database"}, "values": {"filled_shells": {"Ru 4d": {"electrons_per_atom": 5.1, "centre_eV": -7.17, "lower_mark_eV": -7.5, "upper_mark_eV": -5.5}, "O 2p": {"electrons_per_atom": 4.6, "centre_eV": -4.28, "lower_mark_eV": -7.3, "upper_mark_eV": -2.8}}, "states_at_the_fermi_level_per_eV_per_atom": 0.62, "mean_states_per_eV_per_atom_in_ranges_from_the_fermi_level": {"−1.5 to 0 eV": 0.082, "−0.3 to 0 eV": 0.41, "0 to 0.3 eV": 0.48, "0 to 1.5 eV": 0.42}, "shares_at_the_fermi_level_percent": {"O 2p": 60, "Ru 4d": 37, "Sr 4d": 1, "the rest": 2}, "states_at_the_fermi_level_per_eV_per_atom_of_its_element": {"Sr 4d": 0.1, "Ru 4d": 1.23, "O 2p": 0.5}}, "ground_state": {"method": "r²SCAN", "program": "our DFT code", "energy_above_hull_meV_per_atom": 127, "magnetic_order": "ferromagnetic", "kind_of_order_is_decided_in_this_method": false}, "notes_on_the_results": {"notes": ["Within 1.5 eV of the Fermi level the density of states, per eV and atom and averaged over about 0.1 eV, is highest (0.99) at +0.35 eV. It stays above half of that from +0.18 to +0.88 eV. Unaveraged, it is under 0.002, as in a gap or a very light band, from about −2.67 to −0.22 eV.", "The remaining notes are on the crystal's structure and ground state.", "The magnetic order is undecided, since the lowest states are too close to rank with confidence.", "The ground state's Fermi level lies about 0.2 eV above a gap of about 2.5 eV, with 4 electrons between them for every 32 atoms."]}, "run_times": {"this_property": ["Our DFT code, r²SCAN single point with density of states, 2 runs (32 atoms, 5×5×5 k-mesh, 9×9×9 k-mesh for the density of states, spin-polarised): 4.3 to 4.4 min each on 16 vCPUs (AMD EPYC).", "Of these, the runs added for the analysis of the shells (methods run: r²SCAN) used 69 vCPU-minutes.", "Of these, the runs added for the analysis of the Fermi level (methods run: r²SCAN) used 71 vCPU-minutes.", "A calculation may also rest on runs that weren't added for it."]}}